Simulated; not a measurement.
{"formula": "BaBi2Se4", "space_group": "Cmcm", "property": "Seebeck coefficient against doping and temperature", "of": {"carriers": "holes"}, "method": {"name": "Boltzmann equation at a constant relaxation time, on HSE06's bands with spin–orbit coupling, as our own script fitted them to its levels and r²SCAN's", "program": "The DFT code and BoltzTraP2 26.3.1", "known_error": "In our tests on 16 doped crystals with gaps under 1 eV in r²SCAN, it missed 66 measured coefficients by 20 μV/K in the median, and nine in ten by under 70. Our checks add no k-points between the lines that a note describes, so a value can occasionally be off by several times what they show, above all where many bands cross near an edge, as in a supercell."}, "notes": ["The undoped values hang on the gap, and the coefficient above all on the assumption that electrons and holes have the same relaxation time. At 300 K they hold only for a perfect crystal, since a real one's defects can outnumber so few carriers.", "Each mass is that of one parabolic band with as many holes and the same conductivity or Seebeck coefficient. Those are of the holes alone, and count the undoped crystal's own among them.", "The values without an axis are for grains of all orientations side by side.", "While one sign of carrier conducts, the coefficient depends on how the relaxation time changes with energy, and not on its length. The second set of values has scattering in proportion to the density of states, which in doped crystals missed measurements by more, nearly always falling short, and sometimes had the wrong sign.", "The highest power factor is sought among the dopings of 10¹⁷ to 10²¹ per cm³ that give the coefficient the carriers' own sign, and leave the Fermi level within 0.5 eV of the gap.", "Doping only moves the Fermi level in the static crystal's bands, which is crude at 10²¹ per cm³. Phonon drag and polarons are left out, and whether the crystal can be so doped or so heated isn't calculated.", "The remaining notes are on the crystal's structure and ground state.", "The ground state's two gaps alone don't show whether spin–orbit coupling has inverted the bands.", "Without spin–orbit coupling, the gap in r²SCAN+rVV10 of a compound of Pb, Bi or Po can be far wider than the real one, as it is in PbTe and Bi₂Te₃.", "With spin–orbit coupling a gap in r²SCAN+rVV10 is usually too narrow, unless the bands are inverted, so it needn't be nearer the real one than the gap without."], "caution": "Some of these results are doubtful; see the notes after them.", "structure": {"cell": {"a": 4.261, "b": 13.914, "c": 14.407}, "sites": [["Ba", "4c", 0, 0.1114, 0.25], ["Bi", "8f", 0, 0.3655, 0.0689], ["Se", "4a", 0, 0, 0], ["Se", "4c", 0, 0.4427, 0.25], ["Se", "8f", 0, 0.2687, 0.6146]], "relaxed_in": "r²SCAN+rVV10", "starting_structure": "a calculated one from the Alexandria database"}, "values": {"net_doping_per_cm3": [1e+18, 1e+19, 1e+20, 1e+21], "seebeck_coefficient_microvolt_per_K": {"300 K": [515, 333, 191, 59], "600 K": [100, 453, 280, 109], "900 K": [-131, 110, 318, 144]}, "seebeck_coefficient_with_scattering_by_density_of_states_microvolt_per_K": {"300 K": [321, 137, 30, 29], "600 K": [-344, 116, 128, 46], "900 K": [-216, -253, 39, 67]}, "seebeck_coefficient_by_axis_microvolt_per_K": {"a": {"300 K": [503, 318, 169, 51], "600 K": [-48, 425, 264, 107], "900 K": [-213, -32, 303, 145]}, "b": {"300 K": [501, 319, 180, 74], "600 K": [58, 455, 288, 128], "900 K": [-135, 100, 330, 158]}, "c": {"300 K": [533, 352, 212, 57], "600 K": [291, 470, 286, 102], "900 K": [14, 268, 322, 136]}}, "conductivity_over_relaxation_time_1e18_per_ohm_m_s": {"300 K": [0.051, 0.48, 4.0, 27], "600 K": [0.079, 0.32, 3.0, 23], "900 K": [0.64, 0.53, 2.4, 19]}, "conductivity_over_relaxation_time_by_axis_1e18_per_ohm_m_s": {"a": {"300 K": [0.054, 0.51, 4.0, 21], "600 K": [0.096, 0.3, 2.7, 18], "900 K": [0.93, 0.63, 2.1, 16]}, "b": {"300 K": [0.034, 0.32, 2.4, 17], "600 K": [0.055, 0.2, 1.9, 15], "900 K": [0.45, 0.36, 1.6, 13]}, "c": {"300 K": [0.065, 0.61, 5.4, 44], "600 K": [0.087, 0.47, 4.5, 35], "900 K": [0.54, 0.59, 3.5, 29]}}, "undoped_seebeck_coefficient_microvolt_per_K": {"300 K": -351, "600 K": -202, "900 K": -150}, "undoped_seebeck_coefficient_with_scattering_by_density_of_states_microvolt_per_K": {"300 K": -621, "600 K": -320, "900 K": -209}, "undoped_seebeck_coefficient_by_axis_microvolt_per_K": {"a": {"300 K": -442, "600 K": -281, "900 K": -223}, "b": {"300 K": -397, "600 K": -223, "900 K": -152}, "c": {"300 K": -172, "600 K": -54, "900 K": -17}}, "undoped_conductivity_over_relaxation_time_1e18_per_ohm_m_s": {"300 K": 0.00066, "600 K": 0.1, "900 K": 0.68}, "undoped_conductivity_over_relaxation_time_by_axis_1e18_per_ohm_m_s": {"a": {"300 K": 0.00089, "600 K": 0.14, "900 K": 1.0}, "b": {"300 K": 0.00049, "600 K": 0.074, "900 K": 0.48}, "c": {"300 K": 0.00059, "600 K": 0.088, "900 K": 0.55}}, "undoped_carriers_of_each_sign_per_cm3": {"300 K": 2900000000000000.0, "600 K": 5.8e+17, "900 K": 4.7e+18}, "fermi_level_below_the_valence_band_top_eV": {"300 K": [-0.06, 0.0, 0.07, 0.19], "600 K": [-0.22, -0.12, 0.01, 0.17], "900 K": [-0.31, -0.25, -0.08, 0.13]}, "conductivity_mass_in_electron_masses": {"300 K": [0.56, 0.59, 0.71, 1.0], "600 K": [0.88, 0.89, 0.93, 1.2], "900 K": [1.2, 1.2, 1.2, 1.5]}, "seebeck_mass_in_electron_masses": {"300 K": [1.2, 1.3, 1.9, 2.0], "600 K": [1.9, 1.9, 2.0, 2.0], "900 K": [2.0, 2.0, 2.0, 1.9]}, "highest_power_factor_over_relaxation_time_1e10_W_per_m_K2_s": {"300 K": 18, "600 K": 33, "900 K": 42}, "doping_at_that_power_factor_per_cm3": {"300 K": 3e+20, "600 K": 4e+20, "900 K": 6e+20}, "seebeck_coefficient_at_that_power_factor_microvolt_per_K": {"300 K": 134, "600 K": 169, "900 K": 179}, "gap_of_these_bands_eV": 0.38}, "ground_state": {"method": "r²SCAN+rVV10", "program": "dft", "energy_above_hull_meV_per_atom": 39, "magnetic_order": "none"}, "notes_on_the_results": {"notes": ["The bands are r²SCAN's, corrected by a fit to HSE06's own levels at 36 k-points. Near the edges the fit misses a point that is left out of it by about 6 meV, on average.", "The bands have a gap of 0.38 eV, against a gap of 0.25 eV in r²SCAN with spin–orbit coupling.", "The sums count the calculated bands' states within 1.2 eV of the band edges, with BoltzTraP2's limit on the Fermi function's argument (fd._FD_XMAX) set to 60. For the second set, our script finds the mean squared velocity at each energy in bins of 0.005 meV, on up to eight randomly shifted k-meshes.", "BoltzTraP2 interpolated the bands from 904 k-points that symmetry leaves distinct, and misses further points near the edges by about 1 meV. The crystal's lattice planes lie up to 14.4 Å apart, so each k-point near a band edge was put on a line of 16 across the zone, at right angles to those planes. As a check, the sums were repeated with lines of half as many, and with a Fourier series that is smoother from one line to the next, each time with other random shifts. That changes the given tables of Seebeck coefficients and conductivities by 1% or less, with a coefficient's size taken as at least 86 μV/K and at most 500.", "The undoped crystal's own electrons and holes change the coefficient by 10 μV/K or more up to 10¹⁹ per cm³ at 600 K and up to 10²⁰ at 900 K, and the second set's often at heavier doping and lower temperature too. Those values, of which some even have their sign reversed, hang on the gap, and on giving electrons and holes the same relaxation time.", "The remaining notes are on the crystal's structure and ground state.", "The crystal lies 39 meV per atom above another structure of this formula, one built by analogy with a form of BaBi₂S₄, in space group P-6."]}, "run_times": {"this_property": ["r²SCAN single point, 2 runs (14 atoms): 14 s (96 k-points) and 28 s (24 k-points) on 4 vCPUs (AMD EPYC).", "r²SCAN single point with band energies, 2 runs (14 atoms, 80 k-points): 25 s (bands at 11 k-points) and 83 s (bands at 84 k-points) on 4 vCPUs (Intel Xeon).", "r²SCAN+SOC single point with band energies, 7 runs (14 atoms, 48 k-points): from 28 s (bands at 6 k-points) to 69 s (bands at 58 k-points) on 16 vCPUs (Intel Xeon), summing to 5.8 min.", "Gaussian-process model of a hybrid's correction to the bands, 3 runs: 1 s each on 4 vCPUs (AMD EPYC), summing to 3 s.", "HSE06+SOC single point with band energies, 5 runs (14 atoms, 12 k-points, bands at 6 k-points, light settings): 1.8 to 2.7 min each on 32 vCPUs (Intel Xeon), summing to 11 min.", "r²SCAN+SOC single point with band energies, 10 runs (14 atoms, 48 k-points, bands at 71 k-points): 77 s to 3.5 min each on 16 vCPUs (Intel Xeon), summing to 26 min.", "BoltzTraP2, band interpolation and Boltzmann transport, 3 runs (14 atoms, 11 bands): from 31 s (526 irreducible k-points) to 39 s (904 irreducible k-points) on 4 vCPUs (AMD EPYC), summing to 1.7 min.", "Together these used 15 vCPU-hours."]}}